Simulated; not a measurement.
{"formula": "MgNpBr6", "space_group": "C2/m", "property": "electric field gradients and quadrupole couplings", "method": {"name": "r²SCAN+rVV10", "program": "dft", "known_error": "In our tests on 74 crystals, none a known magnet or with a U, 83 quadrupole couplings lay typically 10% from the measured ones, but small ones can be far off, and in four salts with nearly degenerate d orbitals Fe's Mössbauer splittings were mostly 1.6 to 3 times too large."}, "notes": ["The gradients are for atoms at rest. Vzz is the tensor's principal value of largest size. A coupling is the size of eQVzz/h, for the isotope's tabulated quadrupole moment Q (Stone, IAEA, INDC(NDS)-0833, 2021). A site's number counts its element's sites in the structure's order.", "Spin–orbit coupling is left out, which can move the gradients at and beside Np. In our tests it moved some heavy elements' by next to nothing, and Bi's in Bi₂Se₃ by over half.", "The gradients are those of the magnetic state, whose order, uneven filling of the orbitals or slight distortion can give a site a gradient or an asymmetry that the structure's symmetry forbids. Where it makes a site's atoms differ, the largest is given. An NQR line leaves out the hyperfine field of that order, which would split it.", "The remaining notes are on the crystal's structure and ground state.", "A partly filled 5f shell has several states in r²SCAN, and a calculation can end in one that is up to 0.1 eV per atom above the lowest, with another gap and another ranking of the magnetic orders.", "The ground state's moments on neptunium are the spins alone, without the orbital moments that spin–orbit coupling brings. The real moments on neptunium, and their order, may be quite different, or they may vanish.", "r²SCAN puts the filled 5f levels of neptunium too high and the empty ones too low, so the real gap may be much wider than r²SCAN's, as it was by 1.5 to 2 eV in our tests of three dioxides.", "r²SCAN+rVV10 can choose the wrong magnetic order, or give one to a crystal that really has none."], "values": {"sites": {"Mg": {"Vzz_1e21_V_per_m2": 0.97, "asymmetry": 0.03, "isotope": "25Mg", "quadrupole_coupling_size_MHz": 4.68, "highest_NQR_line_MHz": 1.4}, "Np": {"Vzz_1e21_V_per_m2": null}, "Br1": {"Vzz_1e21_V_per_m2": 20.4, "asymmetry": 0.01, "Vzz_axis": "along its bonds to Mg and Np", "isotope": "79Br", "quadrupole_coupling_size_MHz": 152, "highest_NQR_line_MHz": 76.0}, "Br2": {"Vzz_1e21_V_per_m2": -13.8, "asymmetry": 0.21, "Vzz_axis": "at 90° to its shortest bond (to Mg)", "isotope": "79Br", "quadrupole_coupling_size_MHz": 103, "highest_NQR_line_MHz": 51.9}}}, "structure": {"cell": {"a": 6.722, "b": 11.662, "c": 6.722, "beta": 108.54}, "sites": [["Mg", "2a", 0, 0, 0], ["Np", "2d", 0, 0.5, 0.5], ["Br", "4i", 0.2507, 0, 0.7518], ["Br", "8j", 0.2381, 0.161, 0.2403]], "relaxed_in": "r²SCAN+rVV10", "starting_structure": "a calculated one from the Alexandria database"}, "ground_state": {"method": "r²SCAN+rVV10", "program": "dft", "energy_above_hull_meV_per_atom": 20, "magnetic_order": "antiferromagnetic"}, "notes_on_the_results": {"notes": ["In 10²¹ V/m², Vzz comes out as −10.2 (asymmetry 0.56) at Np. That isn't given as a value, since the f shell may be partly filled, and this calculation can't be relied on for which of its orbitals are filled.", "By Löwdin's projections, Br1's p orbital along the axis of Vzz holds 1.70 electrons, and the two across it 1.86 each on average; Br2's p orbital along the axis of Vzz holds 1.87 electrons, and the two across it 1.76 each on average. These counts move charge from anions to cations, so they compare only between sites with like neighbours, and to about 0.03 electron. In our tests an imbalance of under 0.2 electron followed the gradient poorly."]}, "run_times": {"this_property": ["r²SCAN+rVV10 single point with electric field gradients (16 atoms, 90 k-points, spin-polarised): 4.4 min on 16 vCPUs (Intel Xeon).", "r²SCAN+rVV10 single point (16 atoms, 90 k-points, spin-polarised): 5.3 min on 16 vCPUs (Intel Xeon).", "Together these used 2.6 vCPU-hours."]}}